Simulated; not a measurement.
{"material": "amorphous La₁O₁.₀₉N₀.₂₇ on 4H-SiC", "family": "amorphous insulators on GaN and silicon carbide", "design": {"channel": "4H-SiC", "host": "La", "guest": null, "share": 0.5, "nitrogen": 0.2}, "what": "one periodic stack of amorphous La₁O₁.₀₉N₀.₂₇ and 4H-SiC(0001), with two interfaces", "formula": "La36C120H24N12O48Si120", "method": "Quenched from the melt with the learned potential PET-MAD, and partly relaxed in r²SCAN with the channel's inner planes held. The barriers use this stack's line-up, HSE06 edges for the channel, and dielectric-dependent PBE0 edges for the vibrating glass. The channel is two mirrored halves, whose backs are capped with hydrogen and face each other across a gap.", "check_against_measurements": {"summary": "Barriers for holes were compared with 18 photoemission values from three groups, mostly of simple oxides on GaN. A change of insulator within one group's values was 0.63 eV off, against 1.03 eV for predicting no change, but among the metal oxides alone it was hardly better than predicting no change. Barriers for electrons failed the same check (1.6 eV off, no better than no change), and oxynitrides, the interface's own dipole and the other properties are unchecked.", "properties": {"barrier for holes": {"bar": "missed, with an error in a change of 0.63 eV, where 0.5 was allowed and predicting no change gives 1.03", "least_change_taken_as_resolved": "0.65 eV"}}, "failed": {"barrier for electrons": "an error in a change of 1.63 eV, against a bar of 0.50 and 1.60 for predicting no change"}}, "known_limit": "Against 12 measured cases on GaN and SiC, ten of this method's conduction edges were within about 0.8 eV, as often high as low. MgO's was about 3 eV too low, and that of an oxide of Al and Ti 1.5 eV too high. So a change in the barrier for electrons between insulators was no better than predicting none.", "caveats": ["By our own rule, a cell is partly crystallised if its cations' strongest Bragg peak is over half a perfect crystal's. Glassy ones have 0.15 to 0.4 of it, and some lie between.", "The hybrid's gaps of these glasses can miss those of real films by about 2 eV either way. Silica's is 9.9 eV against a measured 8.9 (Afanas'ev and Stesmans, 2000), and MgO's barriers on GaN are 2.3 eV for holes and 0.1 for electrons, against a measured 1.2 and 2.8 (Supardan and colleagues, 2019)."], "quench_ps": 13.8, "partly_crystallised": false, "strongest_bragg_peak_of_the_cations": 0.393, "barriers_ev": {"electrons": 0.131, "holes": -0.06}, "r2scan_gap_at_one_k_point_ev": 0.899, "largest_force_left_ev_angstrom": 0.428, "structure_from_learned_potential": {"lattice_angstrom": [[9.228, 5.328, 0.0], [-9.228, 5.328, 0.0], [0.0, 0.0, 48.581]], "sites_fractional": [["Si", 0.9962, 0.4988, 0.565], ["Si", 0.1606, 0.8293, 0.5666], ["Si", 0.9938, 0.9936, 0.5648], ["Si", 0.1644, 0.3341, 0.558], ["Si", 0.3303, 0.6682, 0.5654], ["Si", 0.3345, 0.176, 0.5664], ["Si", 0.4975, 0.5046, 0.5632], ["Si", 0.6654, 0.8325, 0.5607], ["Si", 0.5018, 0.0021, 0.5654], ["Si", 0.664, 0.3348, 0.5645], ["Si", 0.829, 0.6641, 0.5657], ["Si", 0.8337, 0.1634, 0.5634], ["C", 0.1639, 0.6661, 0.552], ["C", 0.3311, 0.0012, 0.5536], ["C", 0.1621, 0.164, 0.5513], ["C", 0.3306, 0.5026, 0.5504], ["C", 0.4968, 0.8332, 0.5513], ["C", 0.4993, 0.3371, 0.551], ["C", 0.6662, 0.6665, 0.5503], ["C", 0.8326, 0.9987, 0.5501], ["C", 0.667, 0.1676, 0.5516], ["C", 0.8314, 0.4997, 0.5515], ["C", 0.9969, 0.8302, 0.5518], ["C", 0.9969, 0.3335, 0.5503], ["Si", 0.1661, 0.6671, 0.5129], ["Si", 0.3328, 0.0002, 0.5136], ["Si", 0.166, 0.1655, 0.5121], ["Si", 0.333, 0.5009, 0.5115], ["Si", 0.4993, 0.8335, 0.5123], ["Si", 0.5001, 0.3337, 0.5125], ["Si", 0.6673, 0.6667, 0.5118], ["Si", 0.8331, 0.9993, 0.5117], ["Si", 0.6663, 0.1668, 0.5126], ["Si", 0.833, 0.5003, 0.5127], ["Si", 0.9996, 0.8324, 0.5129], ["Si", 0.9991, 0.3336, 0.5115], ["C", 0.1667, 0.5, 0.4994], ["C", 0.3333, 0.8333, 0.4994], ["C", 0.1667, 1.0, 0.4994], ["C", 0.3333, 0.3333, 0.4994], ["C", 0.5, 0.6667, 0.4994], ["C", 0.5, 0.1667, 0.4994], ["C", 0.6667, 0.5, 0.4994], ["C", 0.8333, 0.8333, 0.4994], ["C", 0.6667, 1.0, 0.4994], ["C", 0.8333, 0.3333, 0.4994], ["C", 0.0, 0.6667, 0.4994], ["C", 0.0, 0.1667, 0.4994], ["Si", 0.1667, 0.5, 0.4604], ["Si", 0.3333, 0.8333, 0.4604], ["Si", 0.1667, 1.0, 0.4604], ["Si", 0.3333, 0.3333, 0.4604], ["Si", 0.5, 0.6667, 0.4604], ["Si", 0.5, 0.1667, 0.4604], ["Si", 0.6667, 0.5, 0.4604], ["Si", 0.8333, 0.8333, 0.4604], ["Si", 0.6667, 1.0, 0.4604], ["Si", 0.8333, 0.3333, 0.4604], ["Si", 0.0, 0.6667, 0.4604], ["Si", 0.0, 0.1667, 0.4604], ["C", 0.1667, 0.6667, 0.4475], ["C", 0.3333, 0.0, 0.4475], ["C", 0.1667, 0.1667, 0.4475], ["C", 0.3333, 0.5, 0.4475], ["C", 0.5, 0.8333, 0.4475], ["C", 0.5, 0.3333, 0.4475], ["C", 0.6667, 0.6667, 0.4475], ["C", 0.8333, 0.0, 0.4475], ["C", 0.6667, 0.1667, 0.4475], ["C", 0.8333, 0.5, 0.4475], ["C", 0.0, 0.8333, 0.4475], ["C", 0.0, 0.3333, 0.4475], ["Si", 0.1667, 0.6667, 0.4086], ["Si", 0.3333, 0.0, 0.4086], ["Si", 0.1667, 0.1667, 0.4086], ["Si", 0.3333, 0.5, 0.4086], ["Si", 0.5, 0.8333, 0.4086], ["Si", 0.5, 0.3333, 0.4086], ["Si", 0.6667, 0.6667, 0.4086], ["Si", 0.8333, 0.0, 0.4086], ["Si", 0.6667, 0.1667, 0.4086], ["Si", 0.8333, 0.5, 0.4086], ["Si", 0.0, 0.8333, 0.4086], ["Si", 0.0, 0.3333, 0.4086], ["C", 1.0, 0.5, 0.3958], ["C", 0.1667, 0.8333, 0.3958], ["C", 0.0, 0.0, 0.3958], ["C", 0.1667, 0.3333, 0.3958], ["C", 0.3333, 0.6667, 0.3958], ["C", 0.3333, 0.1667, 0.3958], ["C", 0.5, 0.5, 0.3958], ["C", 0.6667, 0.8333, 0.3958], ["C", 0.5, 1.0, 0.3958], ["C", 0.6667, 0.3333, 0.3958], ["C", 0.8333, 0.6667, 0.3958], ["C", 0.8333, 0.1667, 0.3958], ["Si", 1.0, 0.5, 0.3568], ["Si", 0.1667, 0.8333, 0.3568], ["Si", 0.0, 0.0, 0.3568], ["Si", 0.1667, 0.3333, 0.3568], ["Si", 0.3333, 0.6667, 0.3568], ["Si", 0.3333, 0.1667, 0.3568], ["Si", 0.5, 0.5, 0.3568], ["Si", 0.6667, 0.8333, 0.3568], ["Si", 0.5, 1.0, 0.3568], ["Si", 0.6667, 0.3333, 0.3568], ["Si", 0.8333, 0.6667, 0.3568], ["Si", 0.8333, 0.1667, 0.3568], ["C", 0.1667, 0.6667, 0.3438], ["C", 0.3333, 0.0, 0.3438], ["C", 0.1667, 0.1667, 0.3438], ["C", 0.3333, 0.5, 0.3438], ["C", 0.5, 0.8333, 0.3438], ["C", 0.5, 0.3333, 0.3438], ["C", 0.6667, 0.6667, 0.3438], ["C", 0.8333, 0.0, 0.3438], ["C", 0.6667, 0.1667, 0.3438], ["C", 0.8333, 0.5, 0.3438], ["C", 0.0, 0.8333, 0.3438], ["C", 0.0, 0.3333, 0.3438], ["H", 0.1667, 0.6667, 0.3218], ["H", 0.3333, 0.0, 0.3218], ["H", 0.1667, 0.1667, 0.3218], ["H", 0.3333, 0.5, 0.3218], ["H", 0.5, 0.8333, 0.3218], ["H", 0.5, 0.3333, 0.3218], ["H", 0.6667, 0.6667, 0.3218], ["H", 0.8333, 0.0, 0.3218], ["H", 0.6667, 0.1667, 0.3218], ["H", 0.8333, 0.5, 0.3218], ["H", 0.0, 0.8333, 0.3218], ["H", 0.0, 0.3333, 0.3218], ["Si", 0.9762, 0.476, 0.0038], ["Si", 0.1694, 0.8325, 0.9985], ["Si", 0.006, 0.0003, 0.9985], ["Si", 0.1556, 0.3254, 0.9988], ["Si", 0.3265, 0.6554, 0.9987], ["Si", 0.3364, 0.1692, 0.9969], ["Si", 0.5076, 0.5025, 0.9969], ["Si", 0.6693, 0.8378, 0.9955], ["Si", 0.5014, 0.0062, 0.0006], ["Si", 0.6881, 0.3345, 0.0027], ["Si", 0.8381, 0.6652, 0.0003], ["Si", 0.8347, 0.1895, 0.0025], ["C", 0.1573, 0.6565, 0.0105], ["C", 0.332, 0.0006, 0.012], ["C", 0.1701, 0.1666, 0.0118], ["C", 0.3338, 0.4935, 0.0111], ["C", 0.4962, 0.8308, 0.0103], ["C", 0.5092, 0.3341, 0.0097], ["C", 0.6706, 0.6714, 0.0109], ["C", 0.8363, 0.0091, 0.0093], ["C", 0.6628, 0.1621, 0.0163], ["C", 0.8326, 0.5049, 0.0168], ["C", 0.0031, 0.8337, 0.0122], ["C", 0.0041, 0.3329, 0.0169], ["Si", 0.1648, 0.6648, 0.0513], ["Si", 0.3325, 0.0005, 0.0513], ["Si", 0.1676, 0.1666, 0.0511], ["Si", 0.3337, 0.4987, 0.0509], ["Si", 0.4996, 0.8324, 0.0507], ["Si", 0.5015, 0.3335, 0.0508], ["Si", 0.6668, 0.6677, 0.0508], ["Si", 0.8338, 0.0018, 0.0507], ["Si", 0.6657, 0.1656, 0.0537], ["Si", 0.833, 0.5011, 0.054], ["Si", 0.001, 0.8338, 0.0515], ["Si", 0.0011, 0.3331, 0.054], ["C", 0.1667, 0.5, 0.0647], ["C", 0.3333, 0.8333, 0.0647], ["C", 0.1667, 1.0, 0.0647], ["C", 0.3333, 0.3333, 0.0647], ["C", 0.5, 0.6667, 0.0647], ["C", 0.5, 0.1667, 0.0647], ["C", 0.6667, 0.5, 0.0647], ["C", 0.8333, 0.8333, 0.0647], ["C", 0.6667, 1.0, 0.0647], ["C", 0.8333, 0.3333, 0.0647], ["C", 0.0, 0.6667, 0.0647], ["C", 0.0, 0.1667, 0.0647], ["Si", 0.1667, 0.5, 0.1037], ["Si", 0.3333, 0.8333, 0.1037], ["Si", 0.1667, 1.0, 0.1037], ["Si", 0.3333, 0.3333, 0.1037], ["Si", 0.5, 0.6667, 0.1037], ["Si", 0.5, 0.1667, 0.1037], ["Si", 0.6667, 0.5, 0.1037], ["Si", 0.8333, 0.8333, 0.1037], ["Si", 0.6667, 1.0, 0.1037], ["Si", 0.8333, 0.3333, 0.1037], ["Si", 0.0, 0.6667, 0.1037], ["Si", 0.0, 0.1667, 0.1037], ["C", 0.1667, 0.6667, 0.1166], ["C", 0.3333, 0.0, 0.1166], ["C", 0.1667, 0.1667, 0.1166], ["C", 0.3333, 0.5, 0.1166], ["C", 0.5, 0.8333, 0.1166], ["C", 0.5, 0.3333, 0.1166], ["C", 0.6667, 0.6667, 0.1166], ["C", 0.8333, 0.0, 0.1166], ["C", 0.6667, 0.1667, 0.1166], ["C", 0.8333, 0.5, 0.1166], ["C", 0.0, 0.8333, 0.1166], ["C", 0.0, 0.3333, 0.1166], ["Si", 0.1667, 0.6667, 0.1555], ["Si", 0.3333, 0.0, 0.1555], ["Si", 0.1667, 0.1667, 0.1555], ["Si", 0.3333, 0.5, 0.1555], ["Si", 0.5, 0.8333, 0.1555], ["Si", 0.5, 0.3333, 0.1555], ["Si", 0.6667, 0.6667, 0.1555], ["Si", 0.8333, 0.0, 0.1555], ["Si", 0.6667, 0.1667, 0.1555], ["Si", 0.8333, 0.5, 0.1555], ["Si", 0.0, 0.8333, 0.1555], ["Si", 0.0, 0.3333, 0.1555], ["C", 1.0, 0.5, 0.1683], ["C", 0.1667, 0.8333, 0.1683], ["C", 0.0, 0.0, 0.1683], ["C", 0.1667, 0.3333, 0.1683], ["C", 0.3333, 0.6667, 0.1683], ["C", 0.3333, 0.1667, 0.1683], ["C", 0.5, 0.5, 0.1683], ["C", 0.6667, 0.8333, 0.1683], ["C", 0.5, 1.0, 0.1683], ["C", 0.6667, 0.3333, 0.1683], ["C", 0.8333, 0.6667, 0.1683], ["C", 0.8333, 0.1667, 0.1683], ["Si", 1.0, 0.5, 0.2073], ["Si", 0.1667, 0.8333, 0.2073], ["Si", 0.0, 0.0, 0.2073], ["Si", 0.1667, 0.3333, 0.2073], ["Si", 0.3333, 0.6667, 0.2073], ["Si", 0.3333, 0.1667, 0.2073], ["Si", 0.5, 0.5, 0.2073], ["Si", 0.6667, 0.8333, 0.2073], ["Si", 0.5, 1.0, 0.2073], ["Si", 0.6667, 0.3333, 0.2073], ["Si", 0.8333, 0.6667, 0.2073], ["Si", 0.8333, 0.1667, 0.2073], ["C", 0.1667, 0.6667, 0.2203], ["C", 0.3333, 0.0, 0.2203], ["C", 0.1667, 0.1667, 0.2203], ["C", 0.3333, 0.5, 0.2203], ["C", 0.5, 0.8333, 0.2203], ["C", 0.5, 0.3333, 0.2203], ["C", 0.6667, 0.6667, 0.2203], ["C", 0.8333, 0.0, 0.2203], ["C", 0.6667, 0.1667, 0.2203], ["C", 0.8333, 0.5, 0.2203], ["C", 0.0, 0.8333, 0.2203], ["C", 0.0, 0.3333, 0.2203], ["H", 0.1667, 0.6667, 0.2423], ["H", 0.3333, 0.0, 0.2423], ["H", 0.1667, 0.1667, 0.2423], ["H", 0.3333, 0.5, 0.2423], ["H", 0.5, 0.8333, 0.2423], ["H", 0.5, 0.3333, 0.2423], ["H", 0.6667, 0.6667, 0.2423], ["H", 0.8333, 0.0, 0.2423], ["H", 0.6667, 0.1667, 0.2423], ["H", 0.8333, 0.5, 0.2423], ["H", 0.0, 0.8333, 0.2423], ["H", 0.0, 0.3333, 0.2423], ["La", 0.8766, 0.0918, 0.9437], ["O", 0.6274, 0.655, 0.7236], ["O", 0.1911, 0.7847, 0.7883], ["O", 0.7735, 0.9128, 0.8424], ["La", 0.8201, 0.8869, 0.7378], ["O", 0.0059, 0.7186, 0.9149], ["La", 0.7114, 0.0203, 0.8051], ["O", 0.7901, 0.3703, 0.7806], ["O", 0.8533, 0.6364, 0.9676], ["La", 0.7221, 0.2046, 0.7441], ["N", 0.3586, 0.1752, 0.8363], ["O", 0.024, 0.0922, 0.714], ["O", 0.8147, 0.6581, 0.5988], ["O", 0.0244, 0.3475, 0.6471], ["N", 0.6617, 0.4572, 0.9044], ["O", 0.6175, 0.7859, 0.7864], ["La", 0.2599, 0.9855, 0.7531], ["La", 0.1391, 0.2259, 0.6212], ["O", 0.0342, 0.6864, 0.6618], ["La", 0.107, 0.2968, 0.7456], ["O", 0.9, 0.9366, 0.9104], ["O", 0.7126, 0.1312, 0.918], ["O", 0.4157, 0.504, 0.8497], ["O", 0.664, 0.6928, 0.6502], ["La", 0.9078, 0.1719, 0.6849], ["O", 0.0283, 0.8432, 0.8573], ["O", 0.5125, 0.0083, 0.7795], ["O", 0.4741, 0.1737, 0.7269], ["La", 0.2443, 0.9111, 0.831], ["La", 0.1707, 0.9918, 0.9301], ["La", 0.5675, 0.4563, 0.6296], ["N", 0.3345, 0.2028, 0.6005], ["O", 0.5158, 0.506, 0.963], ["O", 0.0947, 0.6058, 0.8447], ["N", 0.6901, 0.0501, 0.6545], ["O", 0.502, 0.8025, 0.8963], ["La", 0.3885, 0.7536, 0.7674], ["La", 0.9387, 0.8142, 0.6365], ["O", 0.5153, 0.0032, 0.5988], ["La", 0.4273, 0.3079, 0.8784], ["O", 0.1475, 0.8159, 0.6003], ["La", 0.5868, 0.8462, 0.6265], ["La", 0.4948, 0.3995, 0.7459], ["O", 0.4926, 0.5314, 0.5957], ["O", 0.7631, 0.5345, 0.8334], ["La", 0.3108, 0.6357, 0.8688], ["La", 0.4944, 0.9743, 0.6902], ["O", 0.4143, 0.8611, 0.845], ["La", 0.2773, 0.1907, 0.6887], ["La", 0.5847, 0.0354, 0.8766], ["N", 0.3233, 0.4012, 0.7169], ["La", 0.7858, 0.2632, 0.628], ["N", 0.1216, 0.0555, 0.6506], ["La", 0.9062, 0.5933, 0.8727], ["La", 0.9757, 0.0106, 0.8684], ["La", 0.2892, 0.4119, 0.9371], ["La", 0.6365, 0.66, 0.8248], ["La", 0.0594, 0.5886, 0.9447], ["O", 0.8652, 0.1026, 0.7675], ["O", 0.3383, 0.1756, 0.9627], ["O", 0.0121, 0.9884, 0.9649], ["O", 0.2062, 0.2087, 0.9031], ["N", 0.8322, 0.3366, 0.9771], ["O", 0.4269, 0.1004, 0.9042], ["O", 0.1922, 0.4891, 0.7846], ["N", 0.6774, 0.85, 0.9601], ["N", 0.9358, 0.3532, 0.7183], ["La", 0.6117, 0.2994, 0.8139], ["O", 0.852, 0.158, 0.5963], ["O", 0.6595, 0.3358, 0.598], ["La", 0.4747, 0.8467, 0.9406], ["O", 0.0222, 0.8155, 0.7339], ["O", 0.3659, 0.3919, 0.6567], ["O", 0.9912, 0.4822, 0.598], ["O", 0.5182, 0.4556, 0.795], ["La", 0.6022, 0.2612, 0.937], ["La", 0.283, 0.3202, 0.809], ["N", 0.1033, 0.3068, 0.9649], ["O", 0.6994, 0.0042, 0.7159], ["O", 0.3084, 0.6378, 0.9648], ["O", 0.4437, 0.1352, 0.6655], ["N", 0.2647, 0.2074, 0.7679], ["O", 0.5239, 0.0449, 0.9677], ["O", 0.1848, 0.8302, 0.9645], ["O", 0.3352, 0.6736, 0.5986], ["La", 0.0577, 0.6514, 0.7106], ["O", 0.9875, 0.9904, 0.598], ["La", 0.1573, 0.6038, 0.6342], ["La", 0.7463, 0.686, 0.9321], ["La", 0.0196, 0.542, 0.7995], ["O", 0.7095, 0.1862, 0.8396], ["O", 0.1874, 0.5417, 0.9114], ["La", 0.46, 0.6031, 0.689], ["La", 0.3306, 0.024, 0.6261], ["O", 0.3936, 0.7594, 0.6586], ["N", 0.3033, 0.7928, 0.7248]]}, "structure_after_r2scan": {"lattice_angstrom": [[9.228, 5.328, 0.0], [-9.228, 5.328, 0.0], [0.0, 0.0, 48.581]], "sites_fractional": [["Si", 0.9976, 0.4995, 0.5654], ["Si", 0.1634, 0.8306, 0.5668], ["Si", 0.9947, 0.9922, 0.5651], ["Si", 0.1648, 0.3332, 0.557], ["Si", 0.3307, 0.6669, 0.5654], ["Si", 0.3362, 0.1745, 0.5669], ["Si", 0.4981, 0.5024, 0.5638], ["Si", 0.6659, 0.8316, 0.5555], ["Si", 0.5035, 0.0039, 0.5657], ["Si", 0.6656, 0.3354, 0.5648], ["Si", 0.8325, 0.6648, 0.5659], ["Si", 0.833, 0.164, 0.5637], ["C", 0.1654, 0.6664, 0.5521], ["C", 0.333, 0.0011, 0.5534], ["C", 0.163, 0.1633, 0.5518], ["C", 0.3316, 0.5016, 0.5506], ["C", 0.4986, 0.8334, 0.5515], ["C", 0.5003, 0.3366, 0.5512], ["C", 0.6672, 0.6658, 0.5504], ["C", 0.8333, 0.9986, 0.5502], ["C", 0.6678, 0.1681, 0.5515], ["C", 0.8328, 0.5002, 0.5516], ["C", 0.9989, 0.8308, 0.5518], ["C", 0.9973, 0.3329, 0.5507], ["Si", 0.1659, 0.6668, 0.5132], ["Si", 0.3335, 0.0008, 0.5138], ["Si", 0.1664, 0.1652, 0.5122], ["Si", 0.3328, 0.5003, 0.5116], ["Si", 0.4987, 0.8337, 0.5117], ["Si", 0.5, 0.3334, 0.5128], ["Si", 0.6676, 0.6656, 0.5114], ["Si", 0.8338, 1.0, 0.5112], ["Si", 0.6663, 0.1673, 0.5128], ["Si", 0.8338, 0.5006, 0.513], ["Si", 0.0002, 0.8323, 0.5131], ["Si", 0.999, 0.3338, 0.5117], ["C", 0.1667, 0.5, 0.4994], ["C", 0.3333, 0.8333, 0.4994], ["C", 0.1667, 1.0, 0.4994], ["C", 0.3333, 0.3333, 0.4994], ["C", 0.5, 0.6667, 0.4994], ["C", 0.5, 0.1667, 0.4994], ["C", 0.6667, 0.5, 0.4994], ["C", 0.8333, 0.8333, 0.4994], ["C", 0.6667, 1.0, 0.4994], ["C", 0.8333, 0.3333, 0.4994], ["C", 0.0, 0.6667, 0.4994], ["C", 0.0, 0.1667, 0.4994], ["Si", 0.1667, 0.5, 0.4604], ["Si", 0.3333, 0.8333, 0.4604], ["Si", 0.1667, 1.0, 0.4604], ["Si", 0.3333, 0.3333, 0.4604], ["Si", 0.5, 0.6667, 0.4604], ["Si", 0.5, 0.1667, 0.4604], ["Si", 0.6667, 0.5, 0.4604], ["Si", 0.8333, 0.8333, 0.4604], ["Si", 0.6667, 1.0, 0.4604], ["Si", 0.8333, 0.3333, 0.4604], ["Si", 0.0, 0.6667, 0.4604], ["Si", 0.0, 0.1667, 0.4604], ["C", 0.1667, 0.6667, 0.4475], ["C", 0.3333, 0.0, 0.4475], ["C", 0.1667, 0.1667, 0.4475], ["C", 0.3333, 0.5, 0.4475], ["C", 0.5, 0.8333, 0.4475], ["C", 0.5, 0.3333, 0.4475], ["C", 0.6667, 0.6667, 0.4475], ["C", 0.8333, 0.0, 0.4475], ["C", 0.6667, 0.1667, 0.4475], ["C", 0.8333, 0.5, 0.4475], ["C", 0.0, 0.8333, 0.4475], ["C", 0.0, 0.3333, 0.4475], ["Si", 0.1667, 0.6667, 0.4086], ["Si", 0.3333, 0.0, 0.4086], ["Si", 0.1667, 0.1667, 0.4086], ["Si", 0.3333, 0.5, 0.4086], ["Si", 0.5, 0.8333, 0.4086], ["Si", 0.5, 0.3333, 0.4086], ["Si", 0.6667, 0.6667, 0.4086], ["Si", 0.8333, 0.0, 0.4086], ["Si", 0.6667, 0.1667, 0.4086], ["Si", 0.8333, 0.5, 0.4086], ["Si", 0.0, 0.8333, 0.4086], ["Si", 0.0, 0.3333, 0.4086], ["C", 1.0, 0.5, 0.3958], ["C", 0.1667, 0.8333, 0.3958], ["C", 0.0, 0.0, 0.3958], ["C", 0.1667, 0.3333, 0.3958], ["C", 0.3333, 0.6667, 0.3958], ["C", 0.3333, 0.1667, 0.3958], ["C", 0.5, 0.5, 0.3958], ["C", 0.6667, 0.8333, 0.3958], ["C", 0.5, 1.0, 0.3958], ["C", 0.6667, 0.3333, 0.3958], ["C", 0.8333, 0.6667, 0.3958], ["C", 0.8333, 0.1667, 0.3958], ["Si", 1.0, 0.5, 0.3568], ["Si", 0.1667, 0.8333, 0.3568], ["Si", 0.0, 0.0, 0.3568], ["Si", 0.1667, 0.3333, 0.3568], ["Si", 0.3333, 0.6667, 0.3568], ["Si", 0.3333, 0.1667, 0.3568], ["Si", 0.5, 0.5, 0.3568], ["Si", 0.6667, 0.8333, 0.3568], ["Si", 0.5, 1.0, 0.3568], ["Si", 0.6667, 0.3333, 0.3568], ["Si", 0.8333, 0.6667, 0.3568], ["Si", 0.8333, 0.1667, 0.3568], ["C", 0.1667, 0.6667, 0.3438], ["C", 0.3333, 0.0, 0.3438], ["C", 0.1667, 0.1667, 0.3438], ["C", 0.3333, 0.5, 0.3438], ["C", 0.5, 0.8333, 0.3438], ["C", 0.5, 0.3333, 0.3438], ["C", 0.6667, 0.6667, 0.3438], ["C", 0.8333, 0.0, 0.3438], ["C", 0.6667, 0.1667, 0.3438], ["C", 0.8333, 0.5, 0.3438], ["C", 0.0, 0.8333, 0.3438], ["C", 0.0, 0.3333, 0.3438], ["H", 0.1667, 0.6667, 0.3218], ["H", 0.3333, 0.0, 0.3218], ["H", 0.1667, 0.1667, 0.3218], ["H", 0.3333, 0.5, 0.3218], ["H", 0.5, 0.8333, 0.3218], ["H", 0.5, 0.3333, 0.3218], ["H", 0.6667, 0.6667, 0.3218], ["H", 0.8333, 0.0, 0.3218], ["H", 0.6667, 0.1667, 0.3218], ["H", 0.8333, 0.5, 0.3218], ["H", 0.0, 0.8333, 0.3218], ["H", 0.0, 0.3333, 0.3218], ["Si", 0.9764, 0.4761, 0.0039], ["Si", 0.1688, 0.8346, 0.9993], ["Si", 0.0039, 0.0001, 0.9986], ["Si", 0.1559, 0.3265, 0.9986], ["Si", 0.3263, 0.6584, 0.9985], ["Si", 0.3362, 0.169, 0.9979], ["Si", 0.5051, 0.5023, 0.9971], ["Si", 0.6682, 0.8385, 0.9958], ["Si", 0.4995, 0.0045, 0.001], ["Si", 0.6866, 0.3337, 0.0032], ["Si", 0.8351, 0.665, 0.0003], ["Si", 0.8327, 0.1882, 0.0033], ["C", 0.1576, 0.6582, 0.0108], ["C", 0.3318, 0.0009, 0.0128], ["C", 0.1688, 0.1667, 0.012], ["C", 0.3325, 0.4953, 0.011], ["C", 0.4959, 0.8309, 0.0109], ["C", 0.5081, 0.3349, 0.0103], ["C", 0.6687, 0.6708, 0.0111], ["C", 0.8355, 0.0084, 0.01], ["C", 0.6609, 0.1613, 0.0166], ["C", 0.8322, 0.5051, 0.0167], ["C", 0.0011, 0.8336, 0.0124], ["C", 0.0038, 0.3327, 0.0168], ["Si", 0.1641, 0.6643, 0.0512], ["Si", 0.3323, 0.0003, 0.0515], ["Si", 0.1672, 0.1666, 0.051], ["Si", 0.3335, 0.4989, 0.0507], ["Si", 0.4993, 0.8322, 0.0507], ["Si", 0.502, 0.3338, 0.0509], ["Si", 0.6665, 0.6676, 0.0507], ["Si", 0.8337, 0.0022, 0.0507], ["Si", 0.6653, 0.1653, 0.0538], ["Si", 0.833, 0.5014, 0.0538], ["Si", 0.0004, 0.8337, 0.0513], ["Si", 0.0015, 0.3331, 0.0539], ["C", 0.1667, 0.5, 0.0647], ["C", 0.3333, 0.8333, 0.0647], ["C", 0.1667, 1.0, 0.0647], ["C", 0.3333, 0.3333, 0.0647], ["C", 0.5, 0.6667, 0.0647], ["C", 0.5, 0.1667, 0.0647], ["C", 0.6667, 0.5, 0.0647], ["C", 0.8333, 0.8333, 0.0647], ["C", 0.6667, 1.0, 0.0647], ["C", 0.8333, 0.3333, 0.0647], ["C", 0.0, 0.6667, 0.0647], ["C", 0.0, 0.1667, 0.0647], ["Si", 0.1667, 0.5, 0.1037], ["Si", 0.3333, 0.8333, 0.1037], ["Si", 0.1667, 1.0, 0.1037], ["Si", 0.3333, 0.3333, 0.1037], ["Si", 0.5, 0.6667, 0.1037], ["Si", 0.5, 0.1667, 0.1037], ["Si", 0.6667, 0.5, 0.1037], ["Si", 0.8333, 0.8333, 0.1037], ["Si", 0.6667, 1.0, 0.1037], ["Si", 0.8333, 0.3333, 0.1037], ["Si", 0.0, 0.6667, 0.1037], ["Si", 0.0, 0.1667, 0.1037], ["C", 0.1667, 0.6667, 0.1166], ["C", 0.3333, 0.0, 0.1166], ["C", 0.1667, 0.1667, 0.1166], ["C", 0.3333, 0.5, 0.1166], ["C", 0.5, 0.8333, 0.1166], ["C", 0.5, 0.3333, 0.1166], ["C", 0.6667, 0.6667, 0.1166], ["C", 0.8333, 0.0, 0.1166], ["C", 0.6667, 0.1667, 0.1166], ["C", 0.8333, 0.5, 0.1166], ["C", 0.0, 0.8333, 0.1166], ["C", 0.0, 0.3333, 0.1166], ["Si", 0.1667, 0.6667, 0.1555], ["Si", 0.3333, 0.0, 0.1555], ["Si", 0.1667, 0.1667, 0.1555], ["Si", 0.3333, 0.5, 0.1555], ["Si", 0.5, 0.8333, 0.1555], ["Si", 0.5, 0.3333, 0.1555], ["Si", 0.6667, 0.6667, 0.1555], ["Si", 0.8333, 0.0, 0.1555], ["Si", 0.6667, 0.1667, 0.1555], ["Si", 0.8333, 0.5, 0.1555], ["Si", 0.0, 0.8333, 0.1555], ["Si", 0.0, 0.3333, 0.1555], ["C", 1.0, 0.5, 0.1683], ["C", 0.1667, 0.8333, 0.1683], ["C", 0.0, 0.0, 0.1683], ["C", 0.1667, 0.3333, 0.1683], ["C", 0.3333, 0.6667, 0.1683], ["C", 0.3333, 0.1667, 0.1683], ["C", 0.5, 0.5, 0.1683], ["C", 0.6667, 0.8333, 0.1683], ["C", 0.5, 1.0, 0.1683], ["C", 0.6667, 0.3333, 0.1683], ["C", 0.8333, 0.6667, 0.1683], ["C", 0.8333, 0.1667, 0.1683], ["Si", 1.0, 0.5, 0.2073], ["Si", 0.1667, 0.8333, 0.2073], ["Si", 0.0, 0.0, 0.2073], ["Si", 0.1667, 0.3333, 0.2073], ["Si", 0.3333, 0.6667, 0.2073], ["Si", 0.3333, 0.1667, 0.2073], ["Si", 0.5, 0.5, 0.2073], ["Si", 0.6667, 0.8333, 0.2073], ["Si", 0.5, 1.0, 0.2073], ["Si", 0.6667, 0.3333, 0.2073], ["Si", 0.8333, 0.6667, 0.2073], ["Si", 0.8333, 0.1667, 0.2073], ["C", 0.1667, 0.6667, 0.2203], ["C", 0.3333, 0.0, 0.2203], ["C", 0.1667, 0.1667, 0.2203], ["C", 0.3333, 0.5, 0.2203], ["C", 0.5, 0.8333, 0.2203], ["C", 0.5, 0.3333, 0.2203], ["C", 0.6667, 0.6667, 0.2203], ["C", 0.8333, 0.0, 0.2203], ["C", 0.6667, 0.1667, 0.2203], ["C", 0.8333, 0.5, 0.2203], ["C", 0.0, 0.8333, 0.2203], ["C", 0.0, 0.3333, 0.2203], ["H", 0.1667, 0.6667, 0.2423], ["H", 0.3333, 0.0, 0.2423], ["H", 0.1667, 0.1667, 0.2423], ["H", 0.3333, 0.5, 0.2423], ["H", 0.5, 0.8333, 0.2423], ["H", 0.5, 0.3333, 0.2423], ["H", 0.6667, 0.6667, 0.2423], ["H", 0.8333, 0.0, 0.2423], ["H", 0.6667, 0.1667, 0.2423], ["H", 0.8333, 0.5, 0.2423], ["H", 0.0, 0.8333, 0.2423], ["H", 0.0, 0.3333, 0.2423], ["La", 0.8809, 0.0978, 0.9437], ["O", 0.6595, 0.6921, 0.725], ["O", 0.2571, 0.8163, 0.7916], ["O", 0.8252, 0.9369, 0.8422], ["La", 0.8748, 0.9135, 0.7369], ["O", 0.0075, 0.7498, 0.9161], ["La", 0.7732, 0.0511, 0.8031], ["O", 0.8507, 0.3386, 0.7895], ["O", 0.8435, 0.6356, 0.9675], ["La", 0.7586, 0.2295, 0.7456], ["N", 0.3997, 0.1909, 0.8361], ["O", 0.0629, 0.1236, 0.7122], ["O", 0.8174, 0.6612, 0.5988], ["O", 0.0309, 0.3574, 0.6466], ["N", 0.6864, 0.4579, 0.9057], ["O", 0.6616, 0.8077, 0.7887], ["La", 0.3091, 0.0065, 0.7555], ["La", 0.1409, 0.2214, 0.6215], ["O", 0.0639, 0.7103, 0.6613], ["La", 0.1493, 0.3236, 0.7462], ["O", 0.8922, 0.9872, 0.9025], ["O", 0.6844, 0.0913, 0.9196], ["O", 0.4611, 0.5194, 0.8466], ["O", 0.6761, 0.6934, 0.651], ["La", 0.9355, 0.201, 0.6861], ["O", 0.0962, 0.8685, 0.8584], ["O", 0.5662, 0.029, 0.7789], ["O", 0.5176, 0.1892, 0.7259], ["La", 0.3202, 0.9352, 0.8365], ["La", 0.1829, 0.0038, 0.932], ["La", 0.5616, 0.4452, 0.6309], ["N", 0.3355, 0.1976, 0.601], ["O", 0.5092, 0.504, 0.9632], ["O", 0.1388, 0.6061, 0.844], ["N", 0.7103, 0.054, 0.6551], ["O", 0.516, 0.7008, 0.9062], ["La", 0.442, 0.7714, 0.7666], ["La", 0.9448, 0.8137, 0.6364], ["O", 0.5177, 0.0017, 0.5989], ["La", 0.4558, 0.3202, 0.879], ["O", 0.154, 0.8212, 0.6004], ["La", 0.5988, 0.8511, 0.6273], ["La", 0.5337, 0.4168, 0.7451], ["O", 0.4974, 0.5319, 0.596], ["O", 0.8244, 0.5569, 0.8334], ["La", 0.3298, 0.6107, 0.8714], ["La", 0.5268, 0.0028, 0.6908], ["O", 0.4428, 0.8512, 0.8626], ["La", 0.3019, 0.2126, 0.6885], ["La", 0.6834, 0.9905, 0.8763], ["N", 0.3659, 0.426, 0.7169], ["La", 0.7872, 0.2626, 0.6287], ["N", 0.1338, 0.0644, 0.6509], ["La", 0.9677, 0.6208, 0.8738], ["La", 0.0437, 0.0419, 0.867], ["La", 0.2921, 0.4332, 0.9362], ["La", 0.6867, 0.6735, 0.824], ["La", 0.0456, 0.6028, 0.9446], ["O", 0.9257, 0.1122, 0.7658], ["O", 0.3416, 0.1753, 0.9642], ["O", 0.0088, 0.9912, 0.9649], ["O", 0.2266, 0.2572, 0.8973], ["N", 0.8301, 0.3329, 0.9779], ["O", 0.4038, 0.1153, 0.9085], ["O", 0.2473, 0.5177, 0.7833], ["N", 0.6767, 0.8542, 0.9606], ["N", 0.977, 0.3899, 0.7206], ["La", 0.6653, 0.3135, 0.8189], ["O", 0.8474, 0.1529, 0.5964], ["O", 0.6615, 0.3347, 0.5981], ["La", 0.4818, 0.8494, 0.9385], ["O", 0.0612, 0.8367, 0.7362], ["O", 0.3621, 0.3981, 0.6559], ["O", 0.9947, 0.4836, 0.5983], ["O", 0.5761, 0.4669, 0.7945], ["La", 0.5995, 0.2499, 0.9369], ["La", 0.3365, 0.3375, 0.8081], ["N", 0.109, 0.3117, 0.9645], ["O", 0.7349, 0.0441, 0.7165], ["O", 0.3093, 0.6468, 0.9646], ["O", 0.4888, 0.187, 0.6608], ["N", 0.3142, 0.2313, 0.7656], ["O", 0.5194, 0.0384, 0.9683], ["O", 0.182, 0.8362, 0.9654], ["O", 0.3418, 0.6756, 0.5983], ["La", 0.0979, 0.6744, 0.7108], ["O", 0.9821, 0.9866, 0.5981], ["La", 0.1688, 0.6075, 0.6339], ["La", 0.7251, 0.6757, 0.9302], ["La", 0.0724, 0.5681, 0.7996], ["O", 0.7075, 0.1479, 0.8422], ["O", 0.1574, 0.5612, 0.9086], ["La", 0.4907, 0.6314, 0.6908], ["La", 0.3411, 0.0255, 0.6278], ["O", 0.4129, 0.7793, 0.6575], ["N", 0.3457, 0.8135, 0.7244]]}, "definitions": "The barrier for holes is the channel's valence edge less the insulator's, and that for electrons is the insulator's conduction edge less the channel's. By our own rule, the glass's valence edge passes over one filled level for every 20 anions, which in oxides usually puts it 0.2 to 0.7 eV under the highest, and with nitrogen can put it further. Its conduction edge passes over up to as many empty levels that are spread over fewer than ten atoms.", "run_times": ["r²SCAN and HSE06 on the channel's crystal (8 atoms): 8 s on 16 vCPUs (Intel Xeon).", "melt, quench and vibrations of the glass with PET-MAD, 6 runs (92 atoms): 1,346 to 2,414 s each on 4 vCPUs (AMD EPYC).", "r²SCAN relaxation of the glass in the DFT code, 6 runs (92 atoms): 142 to 926 s each on 16 vCPUs (AMD EPYC, Intel Xeon).", "levels of the glass in the DFT code, once with HSE06 and twice with dielectric-dependent PBE0, 6 runs (92 atoms): 283 to 610 s each on 16 vCPUs (AMD EPYC, Intel Xeon).", "melt and quench of the insulator on the channel with PET-MAD, 10 runs (264 atoms): 1,027 to 1,614 s each on 16 vCPUs (AMD EPYC).", "r²SCAN relaxation of the stack in the DFT code, 10 runs (360 atoms): 288 to 1,242 s each on 16 vCPUs (AMD EPYC, Intel Xeon)."]}